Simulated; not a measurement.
{"formula": "BaFe2F7", "space_group": "P-1", "property": "magnetic ground state among collinear orders", "method": {"name": "r²SCAN+U (U = 2.5 eV on Fe)", "program": "dft", "known_error": "On oxides and halides with a U in our tests, it told rightly whether a magnet has a net moment or is an antiferromagnet in 158 of 184, missed measured ordered moments by 0.3 μB on average, and gave an order to 10 of 11 that really have none. Its competing phases and elements may have used one too. Put on one zero, their energies agreed within 0.13 meV per atom in nine of ten, but about one magnetic run in fifty ended in another state."}, "notes": ["The moments are spins alone, and a site's is that within a sphere whose radius is about 0.4 of its atom's shortest bond.", "A label such as Fe2 counts that element's sites, in the structure's order.", "In our tests on five chlorides and bromides, the gap in r²SCAN with a U was up to 1.5 eV too narrow. We have tested no fluoride, whose gap may be several eV too narrow.", "With a U, an order of the d orbitals can distort a crystal far more than it really does."], "caution": "Some of these results are doubtful; see the notes after them.", "values": {"magnetic_order": "ferrimagnetic", "kind_of_order_is_decided_in_this_method": false, "net_moment_μB_per_formula_unit": 1.0, "magnetisation_T": 0.086, "site_moments_μB": {"Fe2": -3.37, "Fe1": 4.02, "F4": 0.04, "F1": 0.1, "F7": 0.08, "F6": -0.05, "F2": 0.12, "F5": -0.05, "F3": 0.12}, "list_of_orders_from_another_structure_or_filling": [{"order": "the ground state's order (spins opposed in none of the Fe–Fe pairs at 2.99 Å, all at 3.58 Å and all at 3.67 Å)", "energy_meV_per_magnetic_atom": -19.7}, {"order": "spins opposed in none of the Fe–Fe pairs at 2.99 Å, half at 3.58 Å and all at 3.67 Å", "energy_meV_per_magnetic_atom": -13.8}, {"order": "spins opposed in none of the Fe–Fe pairs at 2.99 Å, all at 3.58 Å and none at 3.67 Å", "energy_meV_per_magnetic_atom": -12.1}, {"order": "spins opposed in none of the Fe–Fe pairs at 2.99 Å, none at 3.58 Å and all at 3.67 Å", "energy_meV_per_magnetic_atom": -7.9}, {"order": "parallel spins", "energy_meV_per_magnetic_atom": 0}, {"order": "spins opposed in all of the Fe–Fe pairs at 2.99 Å, half at 3.58 Å and none at 3.67 Å", "energy_meV_per_magnetic_atom": 49}]}, "structure": {"cell": {"a": 5.656, "b": 7.354, "c": 7.408, "alpha": 85.14, "beta": 69.86, "gamma": 68.84}, "sites": [["Ba", "2i", 0.2411, 0.1939, 0.331], ["Fe", "2i", 0.123, 0.7932, 0.0785], ["Fe", "2i", 0.3909, 0.4158, 0.7002], ["F", "2i", 0.01, 0.5811, 0.1699], ["F", "2i", 0.0263, 0.9135, 0.3209], ["F", "2i", 0.2167, 0.0344, 0.9637], ["F", "2i", 0.2416, 0.6961, 0.8099], ["F", "2i", 0.2579, 0.532, 0.4642], ["F", "2i", 0.4823, 0.1603, 0.5905], ["F", "2i", 0.4941, 0.6866, 0.0575]], "relaxed_in": "r²SCAN+U (U = 2.5 eV on Fe)", "starting_structure": "a calculated one from the Open Quantum Materials Database"}, "ground_state": {"method": "r²SCAN+U", "program": "dft", "energy_above_hull_meV_per_atom": 7}, "notes_on_the_results": {"notes": ["A second start reached a lower form with another magnetic state, so the kind of order isn't decided.", "By their coarse meshes of k-points, the list's energies can be several meV off.", "The runs in the list of orders had another structure, spin state or filling of the orbitals than the ground state, so their energies don't measure the coupling of its spins.", "The crystal's relaxation began in space group C2/c with 20 atoms in the primitive cell, and didn't keep that symmetry.", "Started from a learned potential's guess instead, DFT relaxes the crystal into another form, with space group C2 and 13.41 Å³ per atom, which is 5 meV per atom lower. That form is antiferromagnetic, with moments of up to 4.02 μB within atomic spheres.", "The crystal lies 7 meV per atom above another structure of this formula, one from the Materials Project in space group P2_1/c.", "Spins are parallel out to 3.16 Å, and opposed in all of the Fe1–Fe2 pairs at 3.50 Å and in all at 3.61 Å.", "This is the lowest state found from 12 collinear starts. The list's distances and energies, per Fe, are from rougher runs with fewer k-points, on the structure to which parallel spins first relaxed. With the two compared states relaxed and with the full k-points, this state lies 15.5 meV per Fe below parallel spins. The list leaves out further states, from +26 up.", "Parallel spins gain 45 meV per Fe by a distortion that changes the crystal's symmetry, to which an opposed order led, and the comparison allows for that.", "The electrons with a U may settle in several states, and this is the lowest that a search found in this cell. The orbitals with a U have less symmetry than the starting structure, and the atoms were free to follow."]}}